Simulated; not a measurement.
{"step": "MoO(OH)Cl2* → MoOCl2* + OH*", "face": "tetragonal MoSi₂(112)", "about": "Part of a network of reactions for the thermal atomic layer deposition of MoSi2 on itself. The slab was cut from the crystal at rev-vdW-DF2's lattice (a = 3.215, c = 7.867 Å), and is 8.3 Å thick, with its lowest 57% of atoms held and Si outermost. In rev-vdW-DF2 it had the lowest surface energy of 19 endings of 9 low-index faces that aren't polar, each in its smallest cell, at chemical potentials midway between those of the film's equilibria with its two neighbouring solids. In rev-vdW-DF2's tests of this slab with Cl, CO and an adatom, a finer k-mesh than the energies' moved an energy of adsorption by up to 0.02 eV (1.8%), a wider cell (where the site was the same) by 0.03 eV (2.3%), and more held layers by 0.09 eV (7.4%), where the percentages are of those energies' mean size. Its outer atoms shift off their symmetric places, in patterns that lie within 0.02 eV a cell of one another. The film is taken to be this form of the crystal, though it may grow in another, or be amorphous.", "method": "Plane-wave PAW DFT in our DFT code. rev-vdW-DF2 made the structures and vibrations, from starts that learned potentials proposed, and r²SCAN+rVV10, optB88-vdW and RPBE are single points on those structures. optB88-vdW is close kin to rev-vdW-DF2, so their agreement shows little, and RPBE has no dispersion, so it binds large fragments too weakly. A star marks what is adsorbed. Each fragment is alone in its cell on a clean face, where a film that grows is crowded and rough. Energies are electronic, with no zero-point energy unless they say so. The slab is Mo24Si60, with its lowest 48 atoms held, in a cell of 1.24 nm² by 25 Å, with a dipole correction. Its k-mesh is 2×2 shifted for structures and 3×3 for energies, which are extrapolated from a Gaussian smearing of 0.2 eV. Each energy had a search for lower electronic states. rev-vdW-DF2's also tested for a magnet, and the other methods have spin only where it found one. Wavenumbers are with the slab held still, so by the reduced mass the stretch of a bond to one of its atoms is too low, by up to about half where that atom is much the lighter. Reactants and products are each at their lowest found, and apart, from runs that aren't among those timed here. Atoms count as bonded within 1.22 times the sum of their covalent radii plus 0.1 Å, and hollows of different stacking aren't told apart.", "search": "The learned potential PET-MAD began 18 scans and 40 guesses with the bonds half made, and refined the lowest, which it also tried at 24 other places. Another learned potential climbed from 32 copies of the lowest tops. A second search began from a low pose of MoO(OH)Cl2* that DFT had relaxed. DFT tried 4 of the lowest paths, and a lower one may exist. Moves between sites and conformers are taken to be faster than the step. One calculator jumped between all these structures, which is the likely cause of any warning on its trajectory's energy.", "known_errors": ["Against 15 barriers of small molecules on Ru, Rh, Ir and NiAl, derived from measurements (three are those of functionals that match molecular beams, one of them RPBE), the mean absolute error was 0.41 eV (46% of the mean size) in rev-vdW-DF2, 0.50 (55%) in r²SCAN+rVV10, 0.35 (39%) in optB88-vdW and 0.16 (18%) in RPBE. On average rev-vdW-DF2 put the 7 from the gas 0.56 eV (77%) too low, the 5 splittings on the surface 0.29 eV (31%) too low and the 3 recombinations 0.28 eV (22%) too high. In rev-vdW-DF2, 29 differences between them of over 0.2 eV (0.87 on average) were 58% off, and 86% had the right sign. So rev-vdW-DF2 missed our pass mark (0.2 eV and 25%, with differences under 50% off and 85% right in sign). RPBE met it. Trends between faces are barely tested. No measured case had a halogen, a precursor or a large ligand, or was on Mo or a silicide.", "In all 26 whole reactions that were checked against tabulated enthalpies (of metal halides, carbonyls and RuO₄), all four methods put the way from the gaseous precursor to the film too far uphill, by a mean 1.6 to 1.9 eV a molecule (47% to 57% of the mean size). Their spread doesn't show this error, and how it's shared among the steps is unknown.", "A random 162 steps were searched again on PET-MAD alone, about three times as hard and from another seed. In rev-vdW-DF2 its top was over 0.1 eV lower (about 14% of a typical barrier) in 24, and that much higher in 11. Only 10 of the lower ones were converged saddles that lead to the products, and those were at most 0.5 eV lower.", "As a test of the program alone, VASP made r²SCAN+rVV10 single points on the same structures for 1099 steps of smaller fragments without spin. Its barriers differed from our DFT code's by a mean 0.004 eV (0.6% of their mean size), and by at most 0.03."], "outcome": "The top is a saddle that was converged on DFT's forces, with a negative curvature along its mode. DFT relaxations from its two sides gave the structures before and after it. Those could stop at 0.05 eV/Å, so either may be a shelf and no true minimum.", "top_above_the_reactants_eV": {"rev-vdW-DF2": 0.12, "r²SCAN+rVV10": 0.1, "optB88-vdW": 0.1, "RPBE": 0.04, "range": "0.08 eV, of values near zero (0.02 eV without RPBE)"}, "reaction_energy_eV": {"rev-vdW-DF2": -0.57, "r²SCAN+rVV10": -0.67, "optB88-vdW": -0.56, "RPBE": -0.8, "range": "0.24 eV, 37% of their mean size (0.11 eV without RPBE)", "signs": "agree"}, "rates": {"about": "By transition-state theory, at kT/h over the highest in free energy of the top and the two sides, with no tunnelling, diffusion or count of equivalent paths. Where two fragments meet, a constant is per site, and is to be multiplied by both coverages. The adsorbate's atoms vibrate harmonically on a rigid slab, with imaginary modes and those under 50 cm⁻¹ raised to that, which understates the entropy of what is loosely bound.", "°C": [200, 300, 400], "forward": {"rev-vdW-DF2_zero_point_change_to_the_top_eV": -0.01, "rev-vdW-DF2_prefactor_over_the_top_at_300_°C_per_s": "5.0e+12", "log10_rate_constant_per_s": {"rev-vdW-DF2": [11.5, 11.8, 11.9], "r²SCAN+rVV10": [11.8, 12.0, 12.1], "optB88-vdW": [11.8, 12.0, 12.1], "RPBE": [12.5, 12.5, 12.6], "range": [1.0, 0.7, 0.7], "range_without_RPBE": [0.3, 0.2, 0.2]}}, "backward": {"rev-vdW-DF2_zero_point_change_to_the_top_eV": 0.01, "rev-vdW-DF2_prefactor_over_the_top_at_300_°C_per_s": "9.5e+11", "log10_rate_constant_per_s": {"rev-vdW-DF2": [4.5, 5.8, 6.7], "r²SCAN+rVV10": [3.7, 5.1, 6.1], "optB88-vdW": [4.9, 6.1, 6.9], "RPBE": [3.0, 4.6, 5.7], "range": [1.9, 1.5, 1.2], "range_without_RPBE": [1.2, 1.0, 0.8]}}}, "in_rev-vdW-DF2": {"apart": {"MoO(OH)Cl2*": "Mo to 2 Mo and 5 Si; Cl to 1 Si; O to 1 Si; O to 1 Mo and 1 Si", "MoOCl2*": "Mo to 2 Mo and 4 Si; Cl to 1 Si; O to 1 Mo and 1 Si", "OH*": "O to 1 Si"}, "along_the_path": {"before": {"eV_against_the_top_on_the_structures_mesh": -0.12, "parting_Mo1–O4_Å": 2.35, "bonded": "Mo to 2 Mo and 5 Si; Cl to 1 Si; O to 1 Si; O to 1 Mo and 1 Si"}, "top": {"eV_against_the_top_on_the_structures_mesh": 0.0, "parting_Mo1–O4_Å": 2.92, "bonded": "Mo to 2 Mo and 5 Si; Cl to 1 Si; O to 1 Si; O to 1 Mo and 1 Si"}, "after": {"eV_against_the_top_on_the_structures_mesh": -0.15, "parting_Mo1–O4_Å": 3.53, "bonded": "Mo to 2 Mo and 5 Si; Cl to 1 Si; O to 1 Si; O to 1 Mo and 1 Si"}}, "at_the_top": {"bonds_to_the_slab_Å": {"Mo1–Si(s)": [2.54, 2.56, 2.62, 2.62, 2.68], "Mo1–Mo(s)": [3.06, 3.27], "Cl3–Si(s)": [2.19], "O4–Si(s)": [1.68], "O6–Si(s)": [1.7], "O6–Mo(s)": [2.14]}, "own_bonds_Å": {"Mo1–Cl2": 2.42, "Mo1–Cl3": 2.66, "O4–H5": 0.99, "Mo1–O6": 2.08}, "bader_charge_e": -2.53, "bader_charges_e": {"Mo1": 0.84, "Cl2": -0.59, "Cl3": -0.66, "O4": -1.37, "H5": 0.59, "O6": -1.35}, "work_function_eV": {"clean": 4.58, "with_it": 5.16}, "d_band_centre_of_the_bonded_atoms_when_clean_eV": -0.28, "largest_move_of_a_slab_atom_Å": 0.49, "wavenumbers_cm-1": "107i 72 80 99 118 154 170 196 219 278 314 412 425 545 572 623 894 3421", "structure_Å": "Mo1 0.00 0.00 0.76; Cl2 0.12 1.42 2.72; Cl3 0.73 -2.05 2.30; O4 -2.64 0.62 1.83; H5 -2.05 1.15 2.41; O6 1.95 0.64 0.44; Si(s) -0.15 0.06 -1.77; Mo(s) -0.96 2.45 -1.17; Mo(s) 2.27 -0.76 -1.14; Si(s) 1.37 1.97 -0.44; Si(s) -1.69 -1.58 -0.48; Si(s) -2.41 0.84 0.18; Si(s) 0.67 -2.39 0.13"}}, "run_times": ["a search for a fragment's poses with the learned potential PET-MAD (90 atoms): 960 s on 16 vCPUs (AMD EPYC).", "a search for a step's saddles with the learned potential PET-MAD, 2 runs (90 atoms): 1,122 to 1,351 s each on 16 vCPUs (AMD EPYC).", "rev-vdW-DF2 search for a saddle and its ends in our DFT code, with the learned potential PET-MAD choosing the steps, 3 runs (90 atoms): 293 to 1,187 s each on 16 vCPUs (AMD EPYC).", "rev-vdW-DF2 relaxation of a slab in our DFT code (84 atoms): 23 s on 16 vCPUs (AMD EPYC).", "rev-vdW-DF2 single point on a slab in our DFT code, with a search for lower electronic states, 3 runs (84 to 90 atoms): 16 to 962 s each on 16 vCPUs (AMD EPYC, Intel Xeon).", "r²SCAN+rVV10 single point on a slab in our DFT code, with a search for lower electronic states, 2 runs (84 to 90 atoms): 92 to 112 s each on 16 vCPUs (AMD EPYC).", "optB88-vdW single point on a slab in our DFT code, with a search for lower electronic states, 2 runs (84 to 90 atoms): 29 to 49 s each on 16 vCPUs (AMD EPYC).", "RPBE single point on a slab in our DFT code, with a search for lower electronic states, 2 runs (84 to 90 atoms): 41 to 57 s each on 16 vCPUs (AMD EPYC).", "searches for saddles and their ends with a learned potential, and not DFT (90 atoms): 37 s on one shared H100.", "rev-vdW-DF2 force constants of an adsorbate by finite differences in our DFT code (90 atoms): 461 s on 16 vCPUs (AMD EPYC)."]}